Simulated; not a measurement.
{"formula": "Ba2ZnB6O12", "space_group": "P-1", "property": "Bader charges", "method": {"name": "r²SCAN, with Bader's analysis of the density", "program": "our DFT code", "known_error": "In our tests on over 100 crystals, our DFT code's and VASP's mean charges of an element differed by 0.01 e in the median, and by about 0.3 e at most, in perchlorates, where our DFT code's match a calculation with all the electrons."}, "notes": ["Sites are numbered by element in the order of the structure's list, and are given only where an element's atoms differ by 0.05 e or more.", "A Bader charge is not an oxidation state: in a salt it's usually smaller, and in an alloy it also counts how the atoms share the space.", "Our own script averages the atoms' charges, and gives any maximum of the density on a bond between two like atoms of a non-metal or metalloid to those atoms.", "The remaining notes are on the crystal's structure and ground state.", "The gap in r²SCAN is typically 20 to 30% too narrow, by our tests."], "structure": {"cell": {"a": 7.163, "b": 7.203, "c": 11.794, "alpha": 96.45, "beta": 94.33, "gamma": 119.74}, "sites": [["Ba", "2i", 0.1544, 0.3182, 0.4467], ["Ba", "2i", 0.2364, 0.4192, 0.7915], ["Zn", "2i", 0.3927, 0.8626, 0.086], ["B", "2i", 0.1226, 0.0488, 0.132], ["B", "2i", 0.1338, 0.8232, 0.8811], ["B", "2i", 0.2498, 0.4292, 0.1238], ["B", "2i", 0.2501, 0.9204, 0.3753], ["B", "2i", 0.3615, 0.8275, 0.6299], ["B", "2i", 0.4957, 0.2167, 0.6308], ["O", "2i", 0.0387, 0.3879, 0.1279], ["O", "2i", 0.0537, 0.8904, 0.3813], ["O", "2i", 0.0888, 0.9861, 0.8679], ["O", "2i", 0.1477, 0.8778, 0.1267], ["O", "2i", 0.1948, 0.6301, 0.6276], ["O", "2i", 0.2894, 0.2601, 0.1345], ["O", "2i", 0.2943, 0.7512, 0.3713], ["O", "2i", 0.3303, 0.0062, 0.6373], ["O", "2i", 0.3374, 0.86, 0.9054], ["O", "2i", 0.4127, 0.6174, 0.1072], ["O", "2i", 0.4266, 0.1296, 0.3756], ["O", "2i", 0.4612, 0.3799, 0.6265]], "relaxed_in": "r²SCAN", "starting_structure": "a measured one from the Crystallography Open Database"}, "values": {"mean_charges_e": {"Ba": 1.69, "Zn": 1.37, "B": 2.41, "O": -1.6}, "charges_of_unlike_sites_e": {"O1": -1.65, "O2": -1.59, "O3": -1.65, "O4": -1.52, "O5": -1.59, "O6": -1.65, "O7": -1.65, "O8": -1.65, "O9": -1.52, "O10": -1.52, "O11": -1.65, "O12": -1.59}, "mean_basin_volumes_Å3": {"Ba": 24.6, "Zn": 11.1, "B": 1.5, "O": 15.8}}, "ground_state": {"method": "r²SCAN", "program": "our DFT code", "energy_above_hull_meV_per_atom": 9, "magnetic_order": "none"}, "run_times": {"this_property": ["Our DFT code, r²SCAN single point with Bader charges (42 atoms, 90 k-points): 29 s on 16 vCPUs (AMD EPYC)."]}}